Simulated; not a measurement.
{"formula": "Cu2ZnSnSe4", "space_group": "I-42m", "property": "lattice thermal conductivity", "of": {"temperature_K": 600}, "method": {"name": "the phonons' Boltzmann equation with three-phonon, four-phonon and isotope scattering but none by electrons, and wave-like tunnelling between branches, on forces from r²SCAN", "program": "The DFT code, phono3py 4.13 and FourPhonon 1.3, with our own scripts for the force constants", "known_error": "In our tests near 300 K, some in PBEsol, crystals that were too anharmonic for this method or had imaginary modes came out at 0.3 to 4 times the measured value."}, "notes": ["The crystal is taken as perfectly ordered, and any mixing of its elements on one kind of site, as in a solid solution, would usually lower the conductivity, and greatly if their masses differ widely.", "In r²SCAN the crystal has no gap, or one of under 0.1 eV. Heat that electrons carry, which is most of a good metal's, is left out, and so is their scattering of phonons. In our test, InAs, InSb and black phosphorus, whose calculated gaps are under 0.1 eV, came within 13% of their measured conductivities. Cu, TiC and θ-TaN came within 15% of the lattice's part in published calculations that have that scattering, but W was 4 times as high. Al was about 2 to 3.5 times as high as published even without it. TiN, HfN, TaC and NbC, which were checked for their high values, were 4 to 9 times as high as published lattice parts.", "The supercells' electrons are smeared by 0.2 eV, which weakens any anomaly that comes from the Fermi surface.", "Wavevectors q are in the reciprocal axes of the conventional cell.", "The values leave out spin–orbit coupling.", "The remaining notes are on the crystal's structure and ground state.", "r²SCAN puts Cu's and Ag's filled d levels too high, so such a compound's gap is typically 0.6 to 1.1 eV too narrow, and can close."], "caution": "Some of these results are doubtful; see the notes after them.", "values": {"conductivity_W_per_m_K": null}, "structure": {"cell": {"a": 5.69, "c": 11.417}, "sites": [["Cu", "4d", 0, 0.5, 0.25], ["Zn", "2a", 0, 0, 0], ["Sn", "2b", 0, 0, 0.5], ["Se", "8i", 0.2411, 0.2411, 0.1342]], "relaxed_in": "r²SCAN", "starting_structure": "a calculated one from the Materials Project"}, "ground_state": {"method": "r²SCAN", "program": "dft", "energy_above_hull_meV_per_atom": 9, "magnetic_order": "none"}, "notes_on_the_results": {"notes": ["The conductivity isn't settled, since in displacements as large as thermal motion's at 600 K the cubic forces are 30.7% of the harmonic ones, and we trust force constants of the lattice at rest only up to 30%. Its phonons' widths are on average 6.9% of their frequencies. The fitted force constants give no imaginary phonon.", "The solution itself came to 3.21 W/(m K), as a mean over directions. That and the figures below may be far off, and count as no values. In our tests, crystals that were too anharmonic mostly came out at 0.4 to 0.9 times their measured conductivities, but CuI at 4 times. The force constants were fitted to the forces in 140 randomly displaced supercells, without the long-range forces of Born charges, which need a gap.", "By direction, the solution came to 3.30 W/(m K) in the plane of a and b, and 3.03 along c.", "The heat capacity is 1.77 MJ/(m³ K). In displacements as large as classical thermal motion's, the cubic forces are 31% of the harmonic ones. The strongest bonds set that figure, which says little of a loosely held atom. Over all the modes, most of which carry little heat, the phonons' widths are on average 6.9% of their frequencies, and would be 4.4% without four-phonon scattering. Four-phonon collisions make 27% of the scattering of those that carry the heat.", "Half of the heat is carried by phonons below 28 cm⁻¹, and nine tenths below 75, in a spectrum that reaches 242 and whose widest gap runs from 156 to 173. Half is carried by free paths of over 86 nm, in modes that hold 0.51% of the heat capacity. Half is carried by phonons that are faster than 2.2 km/s, and half by those that live longer than 43 ps. These medians follow whichever modes still carry the heat, so more scattering can raise them.", "By frequency, 24% of the heat is carried below 20 cm⁻¹, and from there, in steps of 10 cm⁻¹, the shares are 31, 15, 10, 5, 4, 3, 2 and 3%, with 3% above 100. By branch, counted from the lowest at each wavevector, the first 6 carry 35, 26, 22, 1, 2 and 2%, and the other 18 together 11%.", "These are the 8 modes with the largest shares of the heat on this mesh of 1,210 wavevectors, each with its number of equivalent wavevectors, its frequency, speed and lifetime, and their joint share: branch 3 at q = (1/11, 0, 0), ×4, 21 cm⁻¹, 3.9 km/s, 110 ps, 7.2%; branch 2 at q = (1/11, 0, 0), ×4, 14 cm⁻¹, 2.5 km/s, 140 ps, 3.9%; branch 3 at q = (0, 0, 1/5), ×2, 23 cm⁻¹, 3.9 km/s, 100 ps, 3.8%; branch 1 at q = (1/11, 0, 1/5), ×8, 13 cm⁻¹, 1.7 km/s, 160 ps, 3.7%; branch 1 at q = (1/11, 0, 0), ×4, 13 cm⁻¹, 2.4 km/s, 120 ps, 3.0%; branch 2 at q = (1/11, 0, 1/5), ×8, 20 cm⁻¹, 2.4 km/s, 61 ps, 2.8%; branch 3 at q = (1/11, 0, 1/5), ×8, 34 cm⁻¹, 4.1 km/s, 21 ps, 2.8%; branch 1 at q = (2/11, 1/11, 1/5), ×16, 25 cm⁻¹, 1.9 km/s, 56 ps, 2.4%. The modes nearest Γ also stand for the longer waves that the mesh misses, so their shares, and those of the lowest frequencies, depend on the mesh. The four-phonon rates are sampled at random, so the lifetime and share of a mode that is scattered mostly that way can be far off.", "It would be 37% higher without four-phonon scattering, the same with one isotope of each element, and 1% lower by relaxation times, which treat every collision as resisting the flow. Tunnelling between modes gives 6% of it, or 0.19 W/(m K), which is left out of the shares of the heat above. Tunnelling isn't calculated again for any figure in grains, with one isotope or without four-phonon scattering. Our own correction for the longest sound waves, which phono3py's mesh samples poorly, gives 15% of the conductivity. In grains of 100 nm, whose walls scatter every phonon, it is 1.81 W/(m K), or 56% as much.", "At 600 K its phonons are strongly damped. Heat then also shifts their frequencies, which is left out, and can change the value by a third or more.", "A separate calculation of its harmonic spectrum, by frozen waves, found no imaginary mode at its own wavevectors."]}, "run_times": {"this_property": ["Drawing of randomly displaced supercells: 1 s on 4 vCPUs (AMD EPYC).", "r²SCAN single point, 144 runs: from 12 s (24 atoms, 32 k-points) to 72 s (40 atoms, 60 k-points) on 16 vCPUs (AMD EPYC), summing to 69 min.", "phono3py and FourPhonon, phonon Boltzmann transport with three-phonon scattering and randomly sampled four-phonon processes, after a fit of force constants to given forces (8 atoms, 1,210 three-phonon q-points): 3.2 min on 16 vCPUs (AMD EPYC).", "Together these used 19 vCPU-hours."]}}